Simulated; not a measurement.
{"formula": "Rb2OsO2F4", "space_group": "C2/m", "property": "refractive index and optical absorption", "method": {"name": "r²SCAN by independent particles, moved to HSE06's gap, without excitons, local fields, phonons or spin–orbit coupling", "program": "dft", "known_error": "In our tests on 54 crystals with direct gaps over 1.2 eV, it missed the refractive index measured below the gap by 3% on average, while Abbe numbers were about a quarter too high, and absorption near the edge was often only half the measured."}, "notes": ["If p, d or f levels of Os form a band edge, spin–orbit coupling mixes them, which can brighten a weak or forbidden transition, though not one that parity forbids, and can shrink the spread between polarisations.", "If this gap lies between the filled and the empty d levels of Os, excitations within that shell can absorb light far below it.", "The onsets share the error of HSE06's gap. In our tests on 13 compounds of Ru, Rh or Os without moments, to which it gave under 2.3 eV, HSE06's gap was always wider than the measured one, by 0.35 eV on average.", "Coordinates of k are in the reciprocal axes of the conventional cell.", "The remaining notes are on the crystal's structure and ground state.", "The gap in r²SCAN is typically 20 to 30% too narrow, by our tests."], "caution": "Some of these results are doubtful; see the notes after them.", "values": {"refractive_index_at_long_wavelengths": 1.74, "electronic_permittivity": 3.04, "refractive_index_at_589_nm": 1.78, "refractive_index_at_589_nm_by_polarisation": {"at 38° from c": 1.58, "along b": 1.6, "at 39° from a": 2.12}, "birefringence_at_long_wavelengths": 0.477, "birefringence_at_589_nm": 0.538, "abbe_number": 26, "onset_of_direct_absorption_at_1_per_μm_eV": 3.39, "onset_above_band_gap_eV": 0.2, "onset_of_direct_absorption_at_10_per_μm_eV": 5.65, "direct_absorption_at_589_nm_per_μm": 0, "efficiency_of_an_ideal_solar_cell_0.5_μm_thick_by_direct_absorption_percent": 1.2}, "structure": {"cell": {"a": 10.119, "b": 6.112, "c": 4.769, "beta": 90.84}, "sites": [["Rb", "4i", 0.3365, 0, 0.7024], ["Os", "2a", 0, 0, 0], ["O", "4i", 0.1343, 0, 0.2306], ["F", "8j", 0.0844, 0.2401, 0.7875]], "relaxed_in": "r²SCAN", "starting_structure": "a calculated one, made by putting other elements into a structure from the Materials Project or the Crystallography Open Database and relaxing it with the learned potential PET-OMat"}, "ground_state": {"method": "r²SCAN", "program": "dft", "energy_above_hull_meV_per_atom": 0, "magnetic_order": "none"}, "notes_on_the_results": {"notes": ["Every transition is moved up by 1.54 eV, which makes the least direct gap 3.19 eV, as in HSE06. That is also its band gap.", "The transition across r²SCAN's least direct gap, at the zone-boundary point k = (0.5, 0.5, −0.5), is forbidden or nearly so: its Kane energy 2|p|²/m is under 0.01 eV. The first transition at that point whose mean Kane energy is 1 eV or more lies 2.61 eV higher.", "Some polarisation reaches 1 per μm at 3.23 eV, but from 3.61 to 5.46 eV none does, and only at 5.51 eV do they all. The first polarisation lies at 7° from a and the last along c, 82° apart. In between, the strongest absorption falls back to 0.00 per μm, at 3.78 eV.", "Up to 10 eV, the mean ε₂, smoothed by 0.1 eV, has 5 peaks, of which the lowest in energy and the most prominent are 0.16 at 3.5 eV, 15 at 5.9 eV, 0.94 at 7.3 eV and 2.8 at 9.4 eV.", "Sunlight (AM1.5G) offers 1.1 mA/cm² above the band gap of 3.19 eV, of which a film 500 nm thick on a mirror, with no reflection at its front, absorbs 0.5. With only the radiative loss of a perfect absorber with that gap, a film's efficiency would be 1.2%.", "A weaker band lies below the main absorption, and the onset at 1 per μm may be either's."]}, "run_times": {"this_property": ["HSE06 single point with band energies (9 atoms, 64 k-points, bands at 1 k-point): 11 s on 16 vCPUs (Intel Xeon).", "r²SCAN single point with independent-particle optics (9 atoms, 120 k-points, 60-point k-mesh for the optics, 73 bands, k·p interpolation between the k-points): 14 s on 4 vCPUs (AMD EPYC).", "r²SCAN single point with independent-particle optics (9 atoms, 120 k-points, 1 k-point for the optics, 20 empty bands): 6 s on 4 vCPUs (AMD EPYC).", "Together these used 4.3 vCPU-minutes."]}}